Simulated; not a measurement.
{"material": "amorphous Ge₃₀As₁₃S₃₁Se₂₆", "family": "selector and phase-change alloys", "design": {"base": "Se", "second": "As", "second_percent": 13, "third": "Ge", "third_percent": 30, "fourth": "S", "fourth_percent": 31}, "nominal_atomic_percent": {"As": 13.0, "Ge": 30.0, "S": 31.0, "Se": 26.0}, "method": "A learned potential (a NEP) cooled 6 melts of about 100 atoms (starting temperature 1200 K) at 0.7 K/ps, under 0.3 GPa, and another, PET-MAD, annealed them. r²SCAN+rVV10 then relaxed each glass's atoms and volume at 0 K. The melts were cooled under a load, which was chosen to bring six trial glasses near their measured densities. So fast a quench leaves more disorder than a real glass has, and the composition may really crystallise or unmix. VASP then calculated the cells in r²SCAN+rVV10 at one k-point, without spin. A cell counts as relaxed if no force is over 0.15 eV/Å. A learned potential proposes how the ions follow a strain or a field, and directions in which it slides are pinned. That can leave one cell's modulus a fifth too high. The moduli are Voigt's averages, an upper bound. Neighbours are counted within 0.4 Å of the sum of their covalent radii but not across four-membered rings, and their means are over the atoms. The mean bond length averages each kind of bond's median. The formation energy is from the elements' crystals and molecules, whose runs had their own cutoff and k-meshes, with no correction. The electrons' responses are plain r²SCAN's. The spectrum is of independent electrons on a finer mesh, with the empty bands raised by HSE06's shift. Tauc's line is fitted where α is 100,000 to 400,000 per cm. The index is at 1550 nm, from that spectrum alone. The index leaves out the defects' absorption, below the Tauc gap or under 0.25 eV in r²SCAN. A nearly gapless cell's index can be a fifth from the others'.", "check_against_measurements": {"summary": "Against measurements on chalcogenide films and glasses, this method's mean error, and its root-mean-square error in a change, were: density 3% low and 4% (32 cases, and 1 with no value); Young's modulus 14% low and 20% (32 cases); index 7% high and 11% (18 cases); dielectric constant κ 4% high and 24% (8 cases, and 2 with no value); Tauc gap 22% low and 29% (27 cases). Over amorphous materials of all sorts, they were 1% high and 2% for 50 bond lengths, and 1% high and 13% for 53 coordination numbers. Between like materials the Tauc gap did no better than predicting no change. There were too few cases to judge dielectric constant κ. No formation energy or thermal conductivity was compared.", "properties": {"density": {"bar": "met", "least_change_taken_as_resolved": "10%"}, "Young's modulus": {"bar": "missed, with an error in a change of 20%, against a bar of 13% and 44% for predicting no change", "least_change_taken_as_resolved": "22%"}, "refractive index": {"bar": "missed, with an error in a change of 11%, against a bar of 3.5% and 22% for predicting no change", "least_change_taken_as_resolved": "13%"}, "mean bond length": {"bar": "missed, with an error in a change of 2.7% among films, against a bar of 2% and 22% for predicting no change", "least_change_taken_as_resolved": "4%"}, "mean coordination number": {"bar": "missed, with an error in a change of 13% (15% among films), against a bar of 10% and 69% for predicting no change", "least_change_taken_as_resolved": "17%"}}, "failed": {"Tauc gap, between like materials": "an error in a change of 29%, against a bar of 9% and 24% for predicting no change"}}, "remarks": ["Tauc's line is fitted to the cells' mean r²SCAN spectrum of independent electrons, raised by that much, where α is 100,000 to 400,000 cm⁻¹."], "density_g_per_cm3": {"mean": 3.747, "standard_error": 0.02, "cells": 6}, "youngs_modulus_gpa": {"mean": 21.799, "standard_error": 0.451, "cells": 6}, "refractive_index": {"mean": 2.596, "standard_error": 0.015, "cells": 4}, "static_dielectric_constant": {"mean": 9.347, "standard_error": 0.187, "cells": 3}, "tauc_gap_ev": {"mean": 1.517, "standard_error": 0.02, "cells": 4}, "mean_coordination": {"mean": 2.707, "standard_error": 0.008, "cells": 6}, "mean_bond_length_angstrom": {"mean": 2.338, "standard_error": 0.002, "cells": 6}, "formation_energy_ev_per_atom": {"mean": -0.178, "standard_error": 0.001, "cells": 6}, "reuss_lower_bound_on_youngs_modulus_gpa": 19.632, "neighbours": {"As": {"As": {"number": 1.026, "median_distance_angstrom": 2.501}, "Ge": {"number": 0.667, "median_distance_angstrom": 2.487}, "S": {"number": 0.551, "median_distance_angstrom": 2.267}, "Se": {"number": 0.718, "median_distance_angstrom": 2.43}}, "Ge": {"As": {"number": 0.291, "median_distance_angstrom": 2.487}, "Ge": {"number": 0.179, "median_distance_angstrom": 2.537}, "S": {"number": 1.877, "median_distance_angstrom": 2.245}, "Se": {"number": 1.48, "median_distance_angstrom": 2.382}}, "S": {"As": {"number": 0.232, "median_distance_angstrom": 2.267}, "Ge": {"number": 1.816, "median_distance_angstrom": 2.245}}, "Se": {"As": {"number": 0.361, "median_distance_angstrom": 2.43}, "Ge": {"number": 1.71, "median_distance_angstrom": 2.382}}}, "spectrum": {"note": "Near and below the gap it includes the defect states that so fast a quench leaves.", "photon_energy_ev": [0.5, 1.0, 1.5, 2.0, 2.5, 3.0, 3.5, 4.0, 4.5], "epsilon_2": [0.0, 0.784, 0.772, 1.17, 2.596, 3.898, 5.137, 6.058, 6.918]}, "notes_on_the_results": {"remarks": ["Cell 2 gave no response to a field. Its gap in r²SCAN is under 0.25 eV, which is too narrow for a finite field.", "HSE06's highest filled and lowest empty levels at Γ, which may be a defect's, lie 1.43, 0.21, 0.98, 0.94 eV apart in the cells. It puts the six levels on each side of the gap 0.48 eV further apart, on average, than r²SCAN does.", "The cells' own indices are 2.600, 2.561, 2.634, 2.587, and those cells' mean density is 3.737 g/cm³."]}, "run_times": ["melt and quench on a learned NEP in LAMMPS, and an anneal on PET-MAD-S 1.6, 6 runs (96 to 101 atoms): 1,089 to 2,146 s each on 4 vCPUs (AMD EPYC).", "r²SCAN+rVV10 relaxation in VASP, 6 runs (96 to 101 atoms): 768 to 3,635 s each on 16 vCPUs (AMD EPYC).", "r²SCAN response to a field in VASP, 3 runs (96 to 101 atoms): 3,006 to 3,530 s each on 16 vCPUs (AMD EPYC).", "r²SCAN+rVV10 force constants in VASP, 3 runs (96 to 101 atoms): 394 to 723 s each on 16 vCPUs (Intel Xeon).", "r²SCAN+rVV10 elastic constants in VASP, 6 runs (96 to 101 atoms): 779 to 9,885 s each on 16 vCPUs (AMD EPYC, Intel Xeon).", "HSE06 levels in VASP, 4 runs (96 to 101 atoms): 142 to 211 s each on 16 vCPUs (AMD EPYC).", "r²SCAN optical spectrum in VASP, 4 runs (96 to 101 atoms): 497 to 697 s each on 16 vCPUs (AMD EPYC, Intel Xeon).", "r²SCAN response to a field in VASP, with no result: 94 s on 16 vCPUs (AMD EPYC)."]}